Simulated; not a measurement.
{"formula": "Sr2CaMoO6", "space_group": "P2_1/c", "property": "relaxed structure and formation energy", "method": {"name": "r²SCAN", "program": "dft", "known_error": "On oxides and halides in our tests, it missed measured formation enthalpies by 0.07 eV per atom and volumes by 1% on average. Its competing phases and elements may have used any of our builds. Put on one zero, their energies agreed within 0.13 meV per atom in nine of ten, but about one magnetic run in fifty ended in another state."}, "notes": ["A learned potential took the relaxation's first steps, and DFT finished it. No distortion of lower symmetry was looked for, except any that an order of spins or orbitals brings, so the crystal may be unstable against one.", "The hull is built from a list of measured and predicted phases of these elements, in the same method. Most of those were relaxed by a learned potential and then loosely by DFT, which in a few left the potential's cell as it was.", "In our tests the cohesive energies of 22 transition metals missed by 0.4 eV per atom on average, and a compound carries its elements' errors in proportion.", "A label such as O1 counts that element's sites, in the structure's order.", "The formation energy is relative to fcc Sr (ferromagnetic in r²SCAN, unlike the real metal; the moments lower that metal by about 8 meV per Sr atom), fcc Ca, bcc Mo and O₂ molecules.", "The gap in r²SCAN is typically 20 to 30% too narrow, by our tests."], "values": {"formation_energy_eV_per_atom": -2.933, "energy_above_hull_meV_per_atom": 0, "cohesive_energy_eV_per_atom": 5.77, "band_gap_eV": 2.77, "gap_is_direct": false, "least_direct_gap_eV": 2.81, "density_g_per_cm3": 4.9, "volume_Å3_per_atom": 13.8, "magnetic_order": "none", "dimensions_of_bonding": 3, "is_polar": false, "nearest_neighbours_Å": {"Mo–O": 1.92, "Ca–O": 2.29, "Sr–O": 2.5}, "neighbours": {"Sr": "8 O at 2.50 to 2.90 Å [2 more O at 3.32 to 3.40 Å]", "Ca": "6 O (4 at 2.29 and 2 at 2.31 Å) [CaO₆ octahedron]", "Mo": "6 O (4 at 1.92 and 2 at 1.93 Å) [MoO₆ octahedron]", "O1": "1 Mo at 1.92 Å, 1 Ca at 2.29 Å and 2 Sr at 2.50 and 2.58 Å", "O2": "1 Mo at 1.92 Å, 1 Ca at 2.29 Å and 3 Sr (1 at 2.52, 1 at 2.78 and 1 at 2.87 Å)", "O3": "1 Mo at 1.93 Å, 1 Ca at 2.31 Å and 3 Sr (1 at 2.53, 1 at 2.74 and 1 at 2.90 Å)"}, "shortest_distances_of_other_pairs_Å": {"Sr–Ca": 3.36, "Sr–Mo": 3.38}, "lowest_mixture_of_other_formulas": [{"formula": "Sr3MoO6", "space_group": "P1", "share_of_atoms": 0.5, "formation_energy_eV_per_atom": -2.873, "structure_is_by_analogy": true}, {"formula": "SrMoO4", "space_group": "I4_1/a", "share_of_atoms": 0.3, "formation_energy_eV_per_atom": -2.772, "structure_is_from": "the Materials Project"}, {"formula": "CaO", "space_group": "Fm-3m", "share_of_atoms": 0.2, "formation_energy_eV_per_atom": -3.219, "structure_is_from": "the Materials Project"}], "energy_above_that_mixture_meV_per_atom": -21}, "measured": ["Measured at an unlisted temperature: a = 5.762 Å, b = 5.848 Å, c = 9.996 Å and β = 125.01° (Journal of Solid State Chemistry 178, 153, 2005; COD 1536764). The relaxed volume is the same. In the measured cell, the relaxed fractional coordinates put every atom within 0.04 Å of its measured place.", "The measured optical gap is 2.7 eV, at room temperature, from the onset of optical absorption, taken here to be of the form with space group P2_1/c (quoted by Berger and Neaton, Physical Review B, 2012).", "Measured: band gap 2.7 eV (powder, diffuse reflectance).", "Measured: volume 13.79 Å³/atom (diffraction)."], "structure": {"cell": {"a": 5.749, "b": 5.871, "c": 9.979, "beta": 124.98}, "sites": [["Sr", "4e", 0.2583, 0.044, 0.7486], ["Ca", "2a", 0, 0, 0], ["Mo", "2d", 0.5, 0, 0.5], ["O", "4e", 0.191, 0.0268, 0.2733], ["O", "4e", 0.2714, 0.687, 0.04], ["O", "4e", 0.3644, 0.2322, 0.0475]], "relaxed_in": "r²SCAN", "before_relaxation": {"source": "a measured one from the Crystallography Open Database", "space_group": "P2_1/c", "cell": {"a": 5.762, "b": 5.848, "c": 9.996, "beta": 125.01}, "sites": [["Sr", "4e", 0.258, 0.0383, 0.75], ["Ca", "2a", 0, 0, 0], ["Mo", "2d", 0.5, 0, 0.5], ["O", "4e", 0.1964, 0.0236, 0.2732], ["O", "4e", 0.271, 0.6887, 0.0382], ["O", "4e", 0.3599, 0.2307, 0.0442]]}}, "notes_on_the_results": {"notes": ["Through its 8 O, Sr shares faces with 1 Ca and 1 Mo, edges with 4 Sr, 2 Ca and 2 Mo, and corners with 6 Sr, 1 Ca and 1 Mo. Through its 6 O, Ca shares faces with 2 Sr, edges with 4 Sr, and corners with 2 Sr and 6 Mo. Through its 6 O, Mo shares faces with 2 Sr, edges with 4 Sr, and corners with 2 Sr and 6 Ca.", "Learned potentials relaxed some other structures of this formula and put them higher, and DFT didn't calculate them. The nearest are in space groups Pmmn and Fm-3m, and are estimated to lie about 65 and 65 meV per atom higher.", "The relaxed crystal is itself among the listed phases, one from the Materials Project, and the Materials Project or the COD lists a sample in its space group.", "No moments survive from a start with parallel spins.", "The band gap is indirect, from a point near k = (0.02, 0.35, −0.24) to Γ. The least direct gap lies at Γ. Here k is in the reciprocal axes of the conventional cell."]}, "run_times": {"relaxation_and_ground_state": ["r²SCAN single point (20 atoms, 36 k-points, spin-polarised): 20 s on 4 vCPUs (AMD EPYC).", "r²SCAN single point (20 atoms, 150 k-points): 10 s on 16 vCPUs (AMD EPYC).", "r²SCAN relaxation (20 atoms, 36 k-points, 4 steps): 8 s on 16 vCPUs (AMD EPYC).", "r²SCAN single point with band energies, 2 runs (20 atoms, 36 k-points): 10 s (bands at 67 k-points) and 12 s (bands at 97 k-points) on 16 vCPUs (AMD EPYC).", "Together these used 12 vCPU-minutes."]}}